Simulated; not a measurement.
{"reaction": "SbCl2(SMe) → SbCl2 + SMe", "what": "Loss of SMe from dichloro(methanethiolato)antimony as a radical, in the gas", "ligands": {"SMe": "methanethiolato"}, "about": "Each species is calculated as one uncharged molecule in vacuum, in its lowest form found, whatever its form in a real solid, liquid or vapour. Molecules are chosen to fill series, and some have never been made.", "series": ["Loss of SMe from MCl2(SMe) as a radical, in the gas", "Loss of X from SbCl2X as a radical, in the gas", "Loss of SMe from Sb(SMe)Z2 as a radical, in the gas"], "method": {"program": "The DFT code, in Gaussian basis sets, with all electrons and scalar relativity (X2C).", "structures": "Shapes, conformers and spins were searched with the learned potential OrbMol-v2. The lowest few of each spin were then relaxed in PBE0-D3(BJ), which also gave the harmonic vibrations. That used x2c-TZVPPall on C and H, and the energies' basis on other atoms.", "energies": "Single points on those structures, each with a search for lower electronic states, in x2c-TZVPPall (quadruple zeta from K on) with added diffuse functions, and with no counterpoise correction. Open shells are unrestricted, and so is a singlet where that lowers it. Each species has the spin that is lowest in ωB97M-V, which is the main method. ωB97M(2) is a double hybrid.", "CCSD(T)": "On restricted Hartree–Fock orbitals, in x2c-TZVPPall, plus MP2's change on going to x2c-QZVPPall with added diffuse functions. Hf to Hg instead have cc-pwCVTZ-PP and cc-pwCVQZ-PP, with core potentials. The valence is correlated, with any shells just under it, and the rest is frozen. It isn't extrapolated to a complete basis.", "thermal_terms": "An ideal gas at 1 bar, of rigid rotors with PBE0-D3(BJ)'s unscaled harmonic vibrations. The entropy of modes under about 100 cm⁻¹ is damped by Grimme's formula. Only one conformer counts, so entropies and free energies of floppy molecules are rough. All the methods share these terms, and the spin–orbit shift.", "charges_and_bond_orders": "Intrinsic charges and spin populations come from the DFT code's own form of intrinsic atomic orbitals, and bond orders are Wiberg–Mayer indices in similar orbitals.", "spin_orbit_coupling": "Its shift is that of self-consistent two-component PBE0, in a triple-zeta basis with spin–orbit core potentials on heavy atoms. A light degenerate radical has its first-order lowering instead, and a free F, Cl or Br atom has its hydride's shift plus that lowering (an atom's from the DFT code's built-in PBE atom)."}, "check_against_measurements": "This reaction counts as unchecked, as the check had too few cases like it. On 36 measured main-group bond enthalpies (nearly all to H, halogens or alkyls, and none of them to Ga or In), ωB97M-V is off by a mean of 10 kJ/mol (3.1%), and passes the marks that were set beforehand.", "check_of_the_search": "Of 139 random reactions that were searched again, with 2.5 times the effort and other random starts, 0 of 263 species and 2 of 32 saddles came out over 4 kJ/mol lower. The largest fall in a barrier was 41 kJ/mol (13%). The reaction enthalpies moved by a mean of 0.1 kJ/mol (0.04%). That leaves out 1 whose repeat hadn't ended.", "products_less_reactants": {"enthalpy_at_298_K_kJ_per_mol": {"ωB97M-V": 241.4, "PBE0-D3(BJ)": 244.2, "r²SCAN-D4": 239.0, "ωB97M(2)": 248.5, "CCSD(T)": 244.0}, "agreement": "The 5 values agree on its sign. They span 9 kJ/mol, or 4% of ωB97M-V's.", "its_parts_kJ_per_mol": {"ωB97M-V electronic energy": 254.1, "spin–orbit shift": -3.4, "PBE0-D3(BJ) zero-point energy": -10.4, "heating to 298 K": 1.0}, "PBE0-D3(BJ)_entropy_at_298_K_J_per_mol_K": 166, "ωB97M-V_Gibbs_energy_at_1_bar_kJ_per_mol": {"298 K": 192, "500 K": 157, "700 K": 123}, "D3(BJ)_dispersion's_part_of_PBE0's_value_kJ_per_mol": 14.2}, "the_broken_bond_in_PBE0-D3(BJ)": {"ligand": "SMe", "distances_Å": {"Sb–S": 2.39}, "bond_order": 1.01, "relaxed_force_constant_N_per_m": 191, "ligand's_intrinsic_charge_e": -0.17, "ligand's_Bader_charge_e": -0.33, "electronic_energy_to_part_the_unrelaxed_fragments_kJ_per_mol": 259, "their_relaxation_afterwards_kJ_per_mol": {"the rest": -1, "the ligand": -1}}, "ceilings_on_the_rate": {"method": "A rough ceiling, as no path was searched: the equilibrium constant, times the rate at which the two products would rejoin if every collision of hard spheres 5 Å across did so, and at most kT/h. A barrier to rejoining, a change of spin or the need to line up makes the real rate lower, perhaps by powers of ten. It's the forward rate alone, in the high-pressure limit, so a small molecule at a reactor's pressure can be far slower, and a surface far faster. The rates aren't checked against measurements, and an error of 10 kJ/mol changes one 8-fold at 300 °C. The methods share their entropies, whose error can be tenfold too, and isn't in the spread.", "200 °C": {"log10_of_the_rate_per_s": {"ωB97M-V": -8.1, "PBE0-D3(BJ)": -8.4, "r²SCAN-D4": -7.8, "ωB97M(2)": -8.8, "CCSD(T)": -8.3}, "spread_across_methods_in_powers_of_ten": 1.0, "in_ωB97M-V": {"set_by": "the products' parting", "ΔH_kJ_per_mol": 240, "log10_of_the_prefactor_of_exp(−ΔH/RT)_per_s": 18.4}}, "300 °C": {"log10_of_the_rate_per_s": {"ωB97M-V": -3.4, "PBE0-D3(BJ)": -3.7, "r²SCAN-D4": -3.2, "ωB97M(2)": -4.1, "CCSD(T)": -3.7}, "spread_across_methods_in_powers_of_ten": 0.9, "in_ωB97M-V": {"set_by": "the products' parting", "ΔH_kJ_per_mol": 239, "log10_of_the_prefactor_of_exp(−ΔH/RT)_per_s": 18.3}}, "400 °C": {"log10_of_the_rate_per_s": {"ωB97M-V": -0.2, "PBE0-D3(BJ)": -0.4, "r²SCAN-D4": 0.0, "ωB97M(2)": -0.7, "CCSD(T)": -0.4}, "spread_across_methods_in_powers_of_ten": 0.7, "in_ωB97M-V": {"set_by": "the products' parting", "ΔH_kJ_per_mol": 238, "log10_of_the_prefactor_of_exp(−ΔH/RT)_per_s": 18.3}}}, "species": [{"species": "SbCl2(SMe)", "name": "dichloro(methanethiolato)antimony", "formula": "CH3Cl2SSb", "spin": "singlet", "starts_relaxed": {"by the learned potential": 24, "by DFT, until clearly higher": 3}, "in_PBE0-D3(BJ)": {"bonds_to_the_centre": [{"ligand": "Cl", "count": 2, "distances_Å": {"Sb–Cl": 2.354}, "bond_order": 0.82, "relaxed_force_constant_N_per_m": 199, "ligand's_intrinsic_charge_e": -0.38}, {"ligand": "SMe", "count": 1, "distances_Å": {"Sb–S": 2.39}, "bond_order": 1.01, "relaxed_force_constant_N_per_m": 191, "ligand's_intrinsic_charge_e": -0.17}], "angles_degrees": {"Cl–Sb–Cl": [95], "Cl–Sb–S": [98]}, "centre's_charge_e": {"intrinsic": 0.93, "Bader": 1.44}, "dipole_moment_D": 1.29, "highest_filled_level_eV": -7.47, "orbital_gap_eV": 5.62, "zero_point_energy_kJ_per_mol": 108.9, "entropy_at_298_K_J_per_mol_K": 388, "strongest_harmonic_infrared_bands_[cm⁻¹,km/mol]": [[347, 121], [366, 20], [973, 17], [1473, 11], [3070, 10]], "atoms_Å": "Sb 0.000 0.000 0.000; Cl 0.100 -0.879 2.182; Cl -0.019 2.252 0.687; C 3.128 0.548 0.897; S 2.318 -0.176 -0.553; H 2.889 -0.024 1.792; H 2.832 1.587 1.019; H 4.198 0.492 0.702"}}, {"species": "SbCl2", "name": "antimony dichloride", "formula": "Cl2Sb", "spin": "doublet", "⟨S²⟩_in_ωB97M-V": 0.754, "starts_relaxed": {"by the learned potential": 8, "by DFT, until clearly higher": 3}, "in_PBE0-D3(BJ)": {"bonds_to_the_centre": [{"ligand": "Cl", "count": 2, "distances_Å": {"Sb–Cl": 2.336}, "bond_order": 0.94, "relaxed_force_constant_N_per_m": 220, "ligand's_intrinsic_charge_e": -0.35}], "angles_degrees": {"Cl–Sb–Cl": [98]}, "centre's_charge_e": {"intrinsic": 0.7, "Bader": 1.08}, "centre's_intrinsic_spin_population": 0.9, "dipole_moment_D": 2.43, "highest_filled_level_eV": -6.36, "orbital_gap_eV": 3.0, "zero_point_energy_kJ_per_mol": 5.2, "entropy_at_298_K_J_per_mol_K": 310, "strongest_harmonic_infrared_bands_[cm⁻¹,km/mol]": [[126, 2], [361, 79], [379, 32]], "atoms_Å": "Sb 0.000 0.000 0.000; Cl 1.176 -1.853 0.801; Cl -2.117 -0.566 0.812"}}, {"species": "SMe", "name": "methanethiyl radical", "formula": "CH3S", "smiles": "C[S]", "spin": "doublet", "⟨S²⟩_in_ωB97M-V": 0.753}], "run_times": ["search over shapes, conformers and spins, with the learned potential OrbMol-v2, 3 runs (3 to 8 atoms): 11 to 30 s each on 4 vCPUs (AMD EPYC, Intel Xeon).", "PBE0-D3(BJ) relaxations and vibrations, in the DFT code, 3 runs (3 to 8 atoms): 32 to 307 s each on 4 vCPUs (AMD EPYC).", "single points in four functionals, with PBE0's charges and bond orders, in the DFT code, 3 runs (3 to 8 atoms): 24 to 107 s each on 4 vCPUs (AMD EPYC).", "PBE0 single points without and with spin–orbit coupling, in the DFT code, 3 runs (3 to 8 atoms): 11 to 18 s each on 4 vCPUs (AMD EPYC).", "CCSD(T) in a triple-zeta basis, and MP2 in a quadruple-zeta one, in the DFT code (8 atoms): 39 s on 16 vCPUs (AMD EPYC).", "CCSD(T) in a triple-zeta basis, and MP2 in a quadruple-zeta one, in the DFT code (3 atoms): 17 s on 8 vCPUs (AMD EPYC).", "CCSD(T) in a triple-zeta basis, and MP2 in a quadruple-zeta one, in the DFT code (5 atoms): 15 s on 4 vCPUs (AMD EPYC).", "PBE0-D3(BJ) single points of the two unrelaxed fragments, in the DFT code (3 atoms): 10 s on 4 vCPUs (AMD EPYC)."]}